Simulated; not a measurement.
{"formula": "BaTe3O7", "space_group": "P2_1/c", "property": "infrared spectrum", "method": {"name": "r²SCAN, from the harmonic vibrations at Γ and the Born charges", "program": "dft", "known_error": "In our tests of r²SCAN on 200 measured infrared and Raman lines of 41 crystals, half of the frequencies were within 1.6% and nine in ten within 7%, soft ones worst, but no intensity was compared with a measurement."}, "notes": ["By symmetry, the optical modes are 33Ag + 33Bg, seen in Raman spectra alone; and 32Au + 31Bu, seen in infrared spectra alone.", "Only a few kinds of bond are examined in naming a mode's motion, so it may also stretch others.", "The lines are at their harmonic, transverse frequencies. Stability away from Γ wasn't calculated. Intensities are areas, averaged over directions and for a mole of the formula as it's written. A relative one has the largest as 100, and is null where symmetry forbids the line. Brackets give the direction of the field that is absorbed. Only the main shares of the kinetic energy are given.", "The values leave out spin–orbit coupling.", "The remaining notes are on the crystal's structure and ground state.", "The gap in r²SCAN is typically 20 to 30% too narrow, by our tests."], "caution": "Some of these results are doubtful; see the notes after them.", "values": {"infrared_active_lines": 63, "strongest_line_cm-1": 293, "its_intensity_km_per_mol": 682, "total_intensity_km_per_mol": 8456, "highest_polar_longitudinal_frequency_cm-1": 792, "lines": [{"frequency_cm-1": 37, "symmetry": "Bg", "relative_intensity": null, "raman_active": true, "kinetic_energy": "Te 59%, Ba 22%, O 19%"}, {"frequency_cm-1": 38, "symmetry": "Ag", "relative_intensity": null, "raman_active": true, "kinetic_energy": "Te 67%, O 25%"}, {"frequency_cm-1": 43, "symmetry": "Au (∥ b)", "relative_intensity": 0, "raman_active": false, "kinetic_energy": "Te 53%, Ba 33%"}, {"frequency_cm-1": 47, "symmetry": "Bu (⊥ b)", "relative_intensity": 0, "raman_active": false, "kinetic_energy": "Ba 51%, Te 40%"}, {"frequency_cm-1": 50, "symmetry": "Bg", "relative_intensity": null, "raman_active": true, "kinetic_energy": "Te 71%, O 28%"}, {"frequency_cm-1": 52, "symmetry": "Ag", "relative_intensity": null, "raman_active": true, "kinetic_energy": "Ba 65%, Te 28%"}, {"frequency_cm-1": 55, "symmetry": "Bg", "relative_intensity": null, "raman_active": true, "kinetic_energy": "Ba 78%"}, {"frequency_cm-1": 55, "symmetry": "Au (∥ b)", "relative_intensity": 2, "raman_active": false, "kinetic_energy": "Te 62%, O 28%"}, {"frequency_cm-1": 59, "symmetry": "Ag", "relative_intensity": null, "raman_active": true, "kinetic_energy": "Te 58%, O 27%, Ba 16%"}, {"frequency_cm-1": 61, "symmetry": "Bg", "relative_intensity": null, "raman_active": true, "kinetic_energy": "Ba 84%"}, {"frequency_cm-1": 61, "symmetry": "Bu (⊥ b)", "relative_intensity": 13, "raman_active": false, "kinetic_energy": "Ba 60%, Te 28%"}, {"frequency_cm-1": 65, "symmetry": "Au (∥ b)", "relative_intensity": 13, "raman_active": false, "kinetic_energy": "Ba 66%, Te 23%"}, {"frequency_cm-1": 66, "symmetry": "Ag", "relative_intensity": null, "raman_active": true, "kinetic_energy": "Ba 70%, Te 17%"}, {"frequency_cm-1": 74, "symmetry": "Bu (⊥ b)", "relative_intensity": 1, "raman_active": false, "kinetic_energy": "Ba 46%, Te 41%"}, {"frequency_cm-1": 75, "symmetry": "Au (∥ b)", "relative_intensity": 0, "raman_active": false, "kinetic_energy": "Te 64%, O 22%"}, {"frequency_cm-1": 77, "symmetry": "Bg", "relative_intensity": null, "raman_active": true, "kinetic_energy": "Te 73%, O 21%"}, {"frequency_cm-1": 78, "symmetry": "Ag", "relative_intensity": null, "raman_active": true, "kinetic_energy": "Te 46%, Ba 43%"}, {"frequency_cm-1": 84, "symmetry": "Au (∥ b)", "relative_intensity": 0, "raman_active": false, "kinetic_energy": "Ba 74%, Te 20%"}, {"frequency_cm-1": 85, "symmetry": "Ag", "relative_intensity": null, "raman_active": true, "kinetic_energy": "Ba 57%, Te 31%"}, {"frequency_cm-1": 88, "symmetry": "Bu (⊥ b)", "relative_intensity": 3, "raman_active": false, "kinetic_energy": "Te 70%, O 19%"}, {"frequency_cm-1": 88, "symmetry": "Bg", "relative_intensity": null, "raman_active": true, "kinetic_energy": "Ba 54%, O 25%, Te 21%"}, {"frequency_cm-1": 91, "symmetry": "Bu (⊥ b)", "relative_intensity": 14, "raman_active": false, "kinetic_energy": "Ba 59%, Te 26%, O 15%"}, {"frequency_cm-1": 93, "symmetry": "Au (∥ b)", "relative_intensity": 1, "raman_active": false, "kinetic_energy": "Te 64%, O 23%"}, {"frequency_cm-1": 102, "symmetry": "Au (∥ b)", "relative_intensity": 0, "raman_active": false, "kinetic_energy": "Ba 54%, Te 31%, O 15%"}, {"frequency_cm-1": 106, "symmetry": "Ag", "relative_intensity": null, "raman_active": true, "kinetic_energy": "Te 60%, Ba 21%, O 19%"}, {"frequency_cm-1": 106, "symmetry": "Bg", "relative_intensity": null, "raman_active": true, "kinetic_energy": "Te 52%, Ba 29%, O 20%"}, {"frequency_cm-1": 110, "symmetry": "Ag", "relative_intensity": null, "raman_active": true, "kinetic_energy": "Te 58%, O 39%"}, {"frequency_cm-1": 117, "symmetry": "Bu (⊥ b)", "relative_intensity": 19, "raman_active": false, "kinetic_energy": "Te 72%, O 24%"}, {"frequency_cm-1": 119, "symmetry": "Bg", "relative_intensity": null, "raman_active": true, "kinetic_energy": "Te 54%, O 37%"}, {"frequency_cm-1": 122, "symmetry": "Au (∥ b)", "relative_intensity": 0, "raman_active": false, "kinetic_energy": "Te 65%, O 28%"}, {"frequency_cm-1": 123, "symmetry": "Bu (⊥ b)", "relative_intensity": 7, "raman_active": false, "kinetic_energy": "Te 61%, O 31%"}, {"frequency_cm-1": 129, "symmetry": "Au (∥ b)", "relative_intensity": 1, "raman_active": false, "kinetic_energy": "Te 59%, O 40%"}, {"frequency_cm-1": 130, "symmetry": "Bu (⊥ b)", "relative_intensity": 3, "raman_active": false, "kinetic_energy": "Te 65%, O 30%"}, {"frequency_cm-1": 138, "symmetry": "Bg", "relative_intensity": null, "raman_active": true, "kinetic_energy": "Te 77%, O 20%"}, {"frequency_cm-1": 140, "symmetry": "Bu (⊥ b)", "relative_intensity": 2, "raman_active": false, "kinetic_energy": "Te 54%, O 41%"}, {"frequency_cm-1": 140, "symmetry": "Ag", "relative_intensity": null, "raman_active": true, "kinetic_energy": "Te 64%, O 27%"}, {"frequency_cm-1": 141, "symmetry": "Au (∥ b)", "relative_intensity": 0, "raman_active": false, "kinetic_energy": "Te 73%, O 24%"}, {"frequency_cm-1": 145, "symmetry": "Ag", "relative_intensity": null, "raman_active": true, "kinetic_energy": "Te 70%, O 28%"}, {"frequency_cm-1": 146, "symmetry": "Bg", "relative_intensity": null, "raman_active": true, "kinetic_energy": "Te 77%, O 18%"}, {"frequency_cm-1": 149, "symmetry": "Ag", "relative_intensity": null, "raman_active": true, "kinetic_energy": "O 60%, Te 39%"}, {"frequency_cm-1": 152, "symmetry": "Au (∥ b)", "relative_intensity": 0, "raman_active": false, "kinetic_energy": "O 62%, Te 38%"}, {"frequency_cm-1": 156, "symmetry": "Bu (⊥ b)", "relative_intensity": 88, "raman_active": false, "kinetic_energy": "Te 56%, O 42%"}, {"frequency_cm-1": 158, "symmetry": "Bu (⊥ b)", "relative_intensity": 0, "raman_active": false, "kinetic_energy": "O 72%, Te 25%"}, {"frequency_cm-1": 164, "symmetry": "Bg", "relative_intensity": null, "raman_active": true, "kinetic_energy": "O 77%, Te 18%"}, {"frequency_cm-1": 166, "symmetry": "Au (∥ b)", "relative_intensity": 0, "raman_active": false, "kinetic_energy": "O 51%, Te 48%"}, {"frequency_cm-1": 171, "symmetry": "Bg", "relative_intensity": null, "raman_active": true, "kinetic_energy": "Te 73%, O 27%"}, {"frequency_cm-1": 180, "symmetry": "Au (∥ b)", "relative_intensity": 10, "raman_active": false, "kinetic_energy": "O 64%, Te 35%"}, {"frequency_cm-1": 181, "symmetry": "Ag", "relative_intensity": null, "raman_active": true, "kinetic_energy": "Te 54%, O 46%"}, {"frequency_cm-1": 183, "symmetry": "Bu (⊥ b)", "relative_intensity": 49, "raman_active": false, "kinetic_energy": "O 61%, Te 38%"}, {"frequency_cm-1": 193, "symmetry": "Ag", "relative_intensity": null, "raman_active": true, "kinetic_energy": "Te 52%, O 46%"}, {"frequency_cm-1": 199, "symmetry": "Bg", "relative_intensity": null, "raman_active": true, "kinetic_energy": "O 52%, Te 48%"}, {"frequency_cm-1": 207, "symmetry": "Ag", "relative_intensity": null, "raman_active": true, "kinetic_energy": "O 62%, Te 36%"}, {"frequency_cm-1": 213, "symmetry": "Bg", "relative_intensity": null, "raman_active": true, "kinetic_energy": "O 49%, Te 49%"}, {"frequency_cm-1": 213, "symmetry": "Au (∥ b)", "relative_intensity": 11, "raman_active": false, "kinetic_energy": "O 75%, Te 25%"}, {"frequency_cm-1": 216, "symmetry": "Ag", "relative_intensity": null, "raman_active": true, "kinetic_energy": "O 64%, Te 35%"}, {"frequency_cm-1": 216, "symmetry": "Bu (⊥ b)", "relative_intensity": 12, "raman_active": false, "kinetic_energy": "O 78%, Te 22%"}, {"frequency_cm-1": 222, "symmetry": "Ag", "relative_intensity": null, "raman_active": true, "kinetic_energy": "O 59%, Te 41%"}, {"frequency_cm-1": 224, "symmetry": "Bg", "relative_intensity": null, "raman_active": true, "kinetic_energy": "O 74%, Te 25%"}, {"frequency_cm-1": 233, "symmetry": "Au (∥ b)", "relative_intensity": 4, "raman_active": false, "kinetic_energy": "O 83%, Te 17%"}, {"frequency_cm-1": 237, "symmetry": "Bu (⊥ b)", "relative_intensity": 44, "raman_active": false, "kinetic_energy": "O 92%"}, {"frequency_cm-1": 240, "symmetry": "Bg", "relative_intensity": null, "raman_active": true, "kinetic_energy": "O 74%, Te 25%"}, {"frequency_cm-1": 251, "symmetry": "Bg", "relative_intensity": null, "raman_active": true, "kinetic_energy": "O 89%"}, {"frequency_cm-1": 258, "symmetry": "Ag", "relative_intensity": null, "raman_active": true, "kinetic_energy": "O 86%"}, {"frequency_cm-1": 259, "symmetry": "Au (∥ b)", "relative_intensity": 30, "raman_active": false, "kinetic_energy": "O 88%"}, {"frequency_cm-1": 262, "symmetry": "Bu (⊥ b)", "relative_intensity": 21, "raman_active": false, "kinetic_energy": "O 91%"}, {"frequency_cm-1": 274, "symmetry": "Ag", "relative_intensity": null, "raman_active": true, "kinetic_energy": "O 87%"}, {"frequency_cm-1": 276, "symmetry": "Au (∥ b)", "relative_intensity": 9, "raman_active": false, "kinetic_energy": "O 87%"}, {"frequency_cm-1": 276, "symmetry": "Bu (⊥ b)", "relative_intensity": 24, "raman_active": false, "kinetic_energy": "O 80%, Te 19%"}, {"frequency_cm-1": 282, "symmetry": "Bg", "relative_intensity": null, "raman_active": true, "kinetic_energy": "O 75%, Te 24%"}, {"frequency_cm-1": 291, "symmetry": "Bu (⊥ b)", "relative_intensity": 7, "raman_active": false, "kinetic_energy": "O 81%, Te 19%"}, {"frequency_cm-1": 293, "symmetry": "Au (∥ b)", "relative_intensity": 100, "raman_active": false, "kinetic_energy": "O 83%, Te 17%"}, {"frequency_cm-1": 299, "symmetry": "Bu (⊥ b)", "relative_intensity": 66, "raman_active": false, "kinetic_energy": "O 80%, Te 20%"}, {"frequency_cm-1": 304, "symmetry": "Ag", "relative_intensity": null, "raman_active": true, "kinetic_energy": "O 87%"}, {"frequency_cm-1": 311, "symmetry": "Au (∥ b)", "relative_intensity": 12, "raman_active": false, "kinetic_energy": "O 83%, Te 16%"}, {"frequency_cm-1": 318, "symmetry": "Ag", "relative_intensity": null, "raman_active": true, "kinetic_energy": "O 95%"}, {"frequency_cm-1": 319, "symmetry": "Bg", "relative_intensity": null, "raman_active": true, "kinetic_energy": "O 96%"}, {"frequency_cm-1": 340, "symmetry": "Bg", "relative_intensity": null, "raman_active": true, "kinetic_energy": "O 95%"}, {"frequency_cm-1": 341, "symmetry": "Ag", "relative_intensity": null, "raman_active": true, "kinetic_energy": "O 93%"}, {"frequency_cm-1": 347, "symmetry": "Bg", "relative_intensity": null, "raman_active": true, "kinetic_energy": "O 89%"}, {"frequency_cm-1": 348, "symmetry": "Au (∥ b)", "relative_intensity": 17, "raman_active": false, "kinetic_energy": "O 94%"}, {"frequency_cm-1": 354, "symmetry": "Ag", "relative_intensity": null, "raman_active": true, "kinetic_energy": "O 95%"}, {"frequency_cm-1": 359, "symmetry": "Bu (⊥ b)", "relative_intensity": 10, "raman_active": false, "kinetic_energy": "O 95%"}, {"frequency_cm-1": 368, "symmetry": "Bg", "relative_intensity": null, "raman_active": true, "kinetic_energy": "O 86%"}, {"frequency_cm-1": 371, "symmetry": "Bu (⊥ b)", "relative_intensity": 21, "raman_active": false, "kinetic_energy": "O 88%"}, {"frequency_cm-1": 372, "symmetry": "Ag", "relative_intensity": null, "raman_active": true, "kinetic_energy": "O 79%, Te 20%"}, {"frequency_cm-1": 373, "symmetry": "Au (∥ b)", "relative_intensity": 63, "raman_active": false, "kinetic_energy": "O 90%", "motion": "stretches Te–O"}, {"frequency_cm-1": 376, "symmetry": "Bg", "relative_intensity": null, "raman_active": true, "kinetic_energy": "O 83%, Te 17%"}, {"frequency_cm-1": 383, "symmetry": "Au (∥ b)", "relative_intensity": 5, "raman_active": false, "kinetic_energy": "O 90%"}, {"frequency_cm-1": 390, "symmetry": "Bu (⊥ b)", "relative_intensity": 38, "raman_active": false, "kinetic_energy": "O 81%, Te 19%"}, {"frequency_cm-1": 405, "symmetry": "Bu (⊥ b)", "relative_intensity": 6, "raman_active": false, "kinetic_energy": "O 95%"}, {"frequency_cm-1": 406, "symmetry": "Au (∥ b)", "relative_intensity": 12, "raman_active": false, "kinetic_energy": "O 91%"}, {"frequency_cm-1": 415, "symmetry": "Bg", "relative_intensity": null, "raman_active": true, "kinetic_energy": "O 95%", "motion": "stretches Te–O"}, {"frequency_cm-1": 417, "symmetry": "Ag", "relative_intensity": null, "raman_active": true, "kinetic_energy": "O 96%", "motion": "stretches Te–O"}, {"frequency_cm-1": 429, "symmetry": "Bu (⊥ b)", "relative_intensity": 18, "raman_active": false, "kinetic_energy": "O 95%", "motion": "stretches Te–O"}, {"frequency_cm-1": 452, "symmetry": "Au (∥ b)", "relative_intensity": 3, "raman_active": false, "kinetic_energy": "O 95%", "motion": "stretches Te–O"}, {"frequency_cm-1": 461, "symmetry": "Au (∥ b)", "relative_intensity": 3, "raman_active": false, "kinetic_energy": "O 97%", "motion": "stretches Te–O"}, {"frequency_cm-1": 461, "symmetry": "Bg", "relative_intensity": null, "raman_active": true, "kinetic_energy": "O 97%", "motion": "stretches Te–O"}, {"frequency_cm-1": 464, "symmetry": "Ag", "relative_intensity": null, "raman_active": true, "kinetic_energy": "O 97%", "motion": "stretches Te–O"}, {"frequency_cm-1": 470, "symmetry": "Bu (⊥ b)", "relative_intensity": 21, "raman_active": false, "kinetic_energy": "O 98%", "motion": "stretches Te–O"}, {"frequency_cm-1": 490, "symmetry": "Ag", "relative_intensity": null, "raman_active": true, "kinetic_energy": "O 99%"}, {"frequency_cm-1": 498, "symmetry": "Bg", "relative_intensity": null, "raman_active": true, "kinetic_energy": "O 99%"}, {"frequency_cm-1": 544, "symmetry": "Bu (⊥ b)", "relative_intensity": 92, "raman_active": false, "kinetic_energy": "O 95%", "motion": "stretches Te–O"}, {"frequency_cm-1": 545, "symmetry": "Au (∥ b)", "relative_intensity": 6, "raman_active": false, "kinetic_energy": "O 95%", "motion": "stretches Te–O"}, {"frequency_cm-1": 564, "symmetry": "Ag", "relative_intensity": null, "raman_active": true, "kinetic_energy": "O 93%", "motion": "stretches Te–O"}, {"frequency_cm-1": 593, "symmetry": "Bg", "relative_intensity": null, "raman_active": true, "kinetic_energy": "O 92%", "motion": "stretches Te–O"}, {"frequency_cm-1": 601, "symmetry": "Bu (⊥ b)", "relative_intensity": 64, "raman_active": false, "kinetic_energy": "O 89%", "motion": "stretches Te–O"}, {"frequency_cm-1": 604, "symmetry": "Au (∥ b)", "relative_intensity": 17, "raman_active": false, "kinetic_energy": "O 89%", "motion": "stretches Te–O"}, {"frequency_cm-1": 620, "symmetry": "Ag", "relative_intensity": null, "raman_active": true, "kinetic_energy": "O 90%", "motion": "stretches Te–O"}, {"frequency_cm-1": 625, "symmetry": "Au (∥ b)", "relative_intensity": 7, "raman_active": false, "kinetic_energy": "O 90%", "motion": "stretches Te–O"}, {"frequency_cm-1": 629, "symmetry": "Bg", "relative_intensity": null, "raman_active": true, "kinetic_energy": "O 92%", "motion": "stretches Te–O"}, {"frequency_cm-1": 630, "symmetry": "Bu (⊥ b)", "relative_intensity": 82, "raman_active": false, "kinetic_energy": "O 91%", "motion": "stretches Te–O"}, {"frequency_cm-1": 637, "symmetry": "Ag", "relative_intensity": null, "raman_active": true, "kinetic_energy": "O 93%", "motion": "stretches Te–O"}, {"frequency_cm-1": 638, "symmetry": "Bg", "relative_intensity": null, "raman_active": true, "kinetic_energy": "O 91%", "motion": "stretches Te–O"}, {"frequency_cm-1": 652, "symmetry": "Bg", "relative_intensity": null, "raman_active": true, "kinetic_energy": "O 94%", "motion": "stretches Te–O"}, {"frequency_cm-1": 653, "symmetry": "Ag", "relative_intensity": null, "raman_active": true, "kinetic_energy": "O 94%", "motion": "stretches Te–O"}, {"frequency_cm-1": 671, "symmetry": "Bu (⊥ b)", "relative_intensity": 67, "raman_active": false, "kinetic_energy": "O 90%", "motion": "stretches Te–O"}, {"frequency_cm-1": 685, "symmetry": "Au (∥ b)", "relative_intensity": 38, "raman_active": false, "kinetic_energy": "O 92%", "motion": "stretches Te–O"}, {"frequency_cm-1": 688, "symmetry": "Ag", "relative_intensity": null, "raman_active": true, "kinetic_energy": "O 90%", "motion": "stretches Te–O"}, {"frequency_cm-1": 693, "symmetry": "Bg", "relative_intensity": null, "raman_active": true, "kinetic_energy": "O 90%", "motion": "stretches Te–O"}, {"frequency_cm-1": 709, "symmetry": "Bu (⊥ b)", "relative_intensity": 11, "raman_active": false, "kinetic_energy": "O 92%", "motion": "stretches Te–O"}, {"frequency_cm-1": 714, "symmetry": "Au (∥ b)", "relative_intensity": 19, "raman_active": false, "kinetic_energy": "O 92%", "motion": "stretches Te–O"}, {"frequency_cm-1": 744, "symmetry": "Bu (⊥ b)", "relative_intensity": 22, "raman_active": false, "kinetic_energy": "O 91%", "motion": "stretches Te–O"}, {"frequency_cm-1": 752, "symmetry": "Ag", "relative_intensity": null, "raman_active": true, "kinetic_energy": "O 92%", "motion": "stretches Te–O"}, {"frequency_cm-1": 753, "symmetry": "Bg", "relative_intensity": null, "raman_active": true, "kinetic_energy": "O 92%", "motion": "stretches Te–O"}, {"frequency_cm-1": 761, "symmetry": "Au (∥ b)", "relative_intensity": 0, "raman_active": false, "kinetic_energy": "O 90%", "motion": "stretches Te–O"}, {"frequency_cm-1": 771, "symmetry": "Bu (⊥ b)", "relative_intensity": 27, "raman_active": false, "kinetic_energy": "O 90%", "motion": "stretches Te–O"}, {"frequency_cm-1": 777, "symmetry": "Bg", "relative_intensity": null, "raman_active": true, "kinetic_energy": "O 90%", "motion": "stretches Te–O"}, {"frequency_cm-1": 785, "symmetry": "Ag", "relative_intensity": null, "raman_active": true, "kinetic_energy": "O 89%", "motion": "stretches Te–O"}, {"frequency_cm-1": 787, "symmetry": "Au (∥ b)", "relative_intensity": 1, "raman_active": false, "kinetic_energy": "O 89%", "motion": "stretches Te–O"}]}, "structure": {"cell": {"a": 10.303, "b": 5.29, "c": 15.704, "beta": 121.15}, "sites": [["Ba", "4e", 0.0803, 0.2404, 0.3949], ["Te", "4e", 0.2356, 0.2281, 0.2079], ["Te", "4e", 0.3129, 0.7399, 0.1066], ["Te", "4e", 0.4235, 0.6952, 0.9074], ["O", "4e", 0.063, 0.2145, 0.7118], ["O", "4e", 0.1585, 0.5236, 0.0961], ["O", "4e", 0.1585, 0.0285, 0.0886], ["O", "4e", 0.2441, 0.7293, 0.4725], ["O", "4e", 0.2569, 0.6279, 0.7692], ["O", "4e", 0.3959, 0.1456, 0.4343], ["O", "4e", 0.4198, 0.1156, 0.6202]], "relaxed_in": "r²SCAN", "starting_structure": "a measured one from the Crystallography Open Database"}, "ground_state": {"method": "r²SCAN", "program": "dft", "energy_above_hull_meV_per_atom": 0, "magnetic_order": "none"}, "notes_on_the_results": {"notes": ["The second strongest line, at 544 cm⁻¹, is 92% as strong as the strongest, so a small error could make them change places.", "The Born charges, as means over directions and each element's atoms, are 2.93 for Ba, 3.92 for Te and −2.10 for O. A line's dipole needn't follow from the mean Born charges, since their principal values run from 2.06 to 5.94 for Te and from −4.09 to −1.05 for O."]}, "run_times": {"this_property": ["r²SCAN DFPT Γ-point phonons, permittivity and Born charges with their ground state (44 atoms, 16 k-points, further k-points of its own for the field's response): 10 s on one H100 GPU."]}}